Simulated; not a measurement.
{"formula": "TlCuAmSe3", "space_group": "Cmcm", "property": "magnetic ground state among collinear orders", "method": {"name": "r²SCAN+rVV10", "program": "dft", "known_error": "On compounds of Ce, Yb and the actinides in our tests, it told rightly whether a magnet has a net moment or is an antiferromagnet in 29 of 41, and gave moments to 30 of 43 that have no magnetic order."}, "notes": ["The moments are spins alone, and a site's is that within a sphere whose radius is about 0.4 of its atom's shortest bond.", "A label such as Se1 counts that element's sites, in the structure's order.", "The values with spin–orbit coupling rest on a further run, with no atom moved and the spins started along c. All the others leave it out.", "Nearly all the compounds of Am from which the hull is built are copies of like elements' compounds, so a missing competing phase is likelier than usual.", "A partly filled 5f shell has several states in r²SCAN, and a calculation can end in one that is up to 0.1 eV per atom above the lowest, with another gap and another ranking of the magnetic orders. In our tests against measurement, r²SCAN bound trivalent americium too weakly, by about 0.8 eV for each Am atom, and tetravalent by 0.4. So it can make americium divalent where it really isn't.", "The moments on americium are the spins alone, without the orbital moment. In trivalent americium, the usual kind, the orbital moment cancels the spin, so americium may really have no moment.", "r²SCAN puts the filled 5f levels of americium too high and the empty ones too low, which can close a gap.", "r²SCAN+rVV10 can give a metal moments that are too large, or that the real one lacks, and can choose the wrong order."], "caution": "Some of these results are doubtful; see the notes after them.", "values": {"magnetic_order": "antiferromagnetic", "kind_of_order_is_decided_in_this_method": false, "net_moment_μB_per_formula_unit": 0.0, "site_moments_μB": {"Cu": [0.21, -0.21], "Am": [5.8, -5.8], "Se1": [0.16, -0.16], "Se2": [0.17, -0.17]}, "with_spin_orbit": {"sizes_of_spin_moments_μB": {"Cu": 0.19, "Am": 5.55, "Se": 0.15}}, "without_it_on_the_same_k_points": {"sizes_of_spin_moments_μB": {"Cu": 0.21, "Am": 5.8, "Se": 0.17}}, "list_of_orders": [{"order": "parallel spins", "energy_meV_per_magnetic_atom": 0}, {"order": "the ground state's order (spins opposed in none of the Am–Am pairs at 4.08 Å, none at 5.36 Å and all at 7.34 Å)", "energy_meV_per_magnetic_atom": 2.4}, {"order": "spins opposed in half of the Am–Am pairs at 4.08 Å, none at 5.36 Å and 1/4 at 7.34 Å", "energy_meV_per_magnetic_atom": 37}, {"order": "spins opposed in none of the Am–Am pairs at 4.08 Å, half at 5.36 Å and none at 7.34 Å", "energy_meV_per_magnetic_atom": 39}, {"order": "spins opposed in none of the Am–Am pairs at 4.08 Å, all at 5.36 Å and none at 7.34 Å", "energy_meV_per_magnetic_atom": 95}]}, "structure": {"cell": {"a": 4.074, "b": 14.071, "c": 10.715}, "sites": [["Tl", "4c", 0, 0.2522, 0.25], ["Cu", "4c", 0, 0.5361, 0.25], ["Am", "4a", 0, 0, 0], ["Se", "4c", 0, 0.9344, 0.25], ["Se", "8f", 0, 0.3672, 0.5652]], "relaxed_in": "r²SCAN+rVV10", "starting_structure": "a guess, made by putting other elements into another crystal's structure, with its cell estimated from like compounds, by learned potentials and a fit to DFT's volumes"}, "ground_state": {"method": "r²SCAN+rVV10", "program": "dft", "energy_above_hull_meV_per_atom": 23}, "notes_on_the_results": {"notes": ["By their coarse meshes of k-points, the list's energies can be several meV off.", "The magnetic order is undecided, since the lowest states are too close to rank with confidence. One of them has a net moment of 5.0 μB per formula unit, and the values are for another. Spins are parallel out to 6.73 Å, and opposed in all of the Am–Am pairs at 7.32 Å and in none at 8.15 Å. The spins form alternating (010) layers, 7.0 Å apart. The pairs that Se bridges at over 140° are Am–Se–Am at 5.36 Å (142°), all parallel.", "This is the lowest state found from ten collinear starts. The list's distances and energies, per Am, are from rougher runs with fewer k-points, on the structure relaxed from parallel spins. With the two compared states relaxed and with the full k-points, this state lies 0.6 meV per Am below parallel spins. The list leaves out further states, from +44 up."]}}